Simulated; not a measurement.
{"formula": "Ag2AuSbSe4", "space_group": "I-4", "property": "electric field gradients and quadrupole couplings", "method": {"name": "r²SCAN+rVV10", "program": "dft", "known_error": "These runs use's own PAW data, which differ from the ground state's."}, "notes": ["The gradients are for atoms at rest. Vzz is the tensor's principal value of largest size. A coupling is the size of eQVzz/h, for the isotope's tabulated quadrupole moment Q (Stone, IAEA, INDC(NDS)-0833, 2021). A site's number counts its element's sites in the structure's order.", "Spin–orbit coupling is left out, which can move the gradients at and beside Au and Sb. In our tests it moved some heavy elements' by next to nothing, and Bi's in Bi₂Se₃ by over half.", "The remaining notes are on the crystal's structure and ground state.", "r²SCAN+rVV10 puts Cu's and Ag's filled d levels too high, so such a compound's gap is typically 0.6 to 1.1 eV too narrow, and can close."], "caution": "Some of these results are doubtful; see the notes after them.", "structure": {"cell": {"a": 6.027, "c": 11.864}, "sites": [["Ag", "2a", 0, 0, 0], ["Ag", "2c", 0, 0.5, 0.25], ["Au", "2b", 0, 0, 0.5], ["Sb", "2d", 0, 0.5, 0.75], ["Se", "8g", 0.24, 0.2536, 0.6247]], "relaxed_in": "r²SCAN+rVV10", "starting_structure": "a calculated one from the Alexandria database"}, "values": {"sites": {"Ag1": {"Vzz_1e21_V_per_m2": -1.49, "asymmetry": 0.0}, "Ag2": {"Vzz_1e21_V_per_m2": 5.82, "asymmetry": 0.0}, "Au": {"Vzz_1e21_V_per_m2": -3.58, "asymmetry": 0.0, "Vzz_axis": "along c", "isotope": "197Au", "quadrupole_coupling_size_MHz": 47.4, "highest_NQR_line_MHz": 23.7}, "Sb": {"Vzz_1e21_V_per_m2": 1.14, "asymmetry": 0.0, "isotope": "121Sb", "quadrupole_coupling_size_MHz": 14.9, "highest_NQR_line_MHz": 4.48}, "Se": {"Vzz_1e21_V_per_m2": 36.8, "asymmetry": 0.23}}}, "ground_state": {"method": "r²SCAN+rVV10", "program": "dft", "energy_above_hull_meV_per_atom": 124, "magnetic_order": "none"}, "notes_on_the_results": {"notes": ["By Löwdin's projections in the DFT code, Au's d orbitals hold 9.75 electrons, and dxy + dx²−y² − (dxz + dyz)/2 − dz² is −0.02, with z along the axis of Vzz. These counts move charge from anions to cations, so they compare only between sites with like neighbours, and to about 0.03 electron. A positive imbalance makes Vzz more positive, but uneven p orbitals, which aren't counted, often outweigh it.", "The gradient at Au is less sure than the known error says. Those of linear gold(I) were 11 to 38% too small, and those of square-planar gold(III) up to 1.9 mm/s off, most of all where the measured one is near zero.", "At Ag1, Ag2, Sb and Se, a coarser mesh of k-points may change the gradient by up to a quarter, or by 0.04 × 10²¹ V/m² where it is small."]}, "run_times": {"this_property": ["r²SCAN+rVV10 single point with electric field gradients (8 atoms, 2,000 k-points): 2.9 min on 4 vCPUs (Intel Xeon).", "r²SCAN+rVV10 single point with electric field gradients on a coarser k-mesh as a check (8 atoms, 864 k-points): 2.4 min on 4 vCPUs (Intel Xeon).", "r²SCAN+rVV10 single point (8 atoms, 432 k-points): 17 s on 16 vCPUs (AMD EPYC).", "Together these used 26 vCPU-minutes."]}}